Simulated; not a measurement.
{"molecule": "Zr(SiH3)4", "what": "How tetrakis(silyl)zirconium ionises, takes up an electron and breaks into ions, in the gas", "formula": "H12Si4Zr", "ligands": {"SiH3": "silyl"}, "about": "Each species is calculated as one molecule in vacuum, in its lowest form found. Molecules are chosen to fill series, and some have never been made.", "series": ["The ions of M(SiH3)4, in the gas", "The ions of ZrX4, in the gas", "The ions of Zr(SiH3)₄₋ₙClₙ, in the gas", "The ions of Zr(SiH3)₄₋ₙ(NMe2)ₙ, in the gas", "The ions of Zr(SiH3)₄₋ₙ(OMe)ₙ, in the gas", "Ions by the loss of SiH3 from M(SiH3)4, in the gas", "Ions by the loss of X from ZrX4, in the gas"], "method": {"program": "PySCF 2.15.1, with density fitting. Our own code converges most of its orbitals, by direct minimisation, moves the atoms, and does some of its sums in a faster order.", "structures": "Relaxed in ωB97X-D3(BJ) and def2-TZVP (def2-SVP on C and H past 12 atoms), with core potentials beyond Kr, and with diffuse s and p functions for an anion. Differences of its forces gave the harmonic vibrations. Hirshfeld's charges and spins rest on spherical, spin-restricted Hartree–Fock atoms in their ground configurations, with fractional fillings.", "search": "A neutral's shapes, conformers and spins were searched with the learned potential OrbMol-v2, and then with DFT. Each ion was relaxed in its likely spins, first in def2-SVP, from the neutral's structure, from forms that the potential proposed and, with up to 8 atoms, from stretched and bent ones. It's the lowest form that any start reached, even if its bonds changed. Other isomers weren't searched for, and may lie lower. For Zr(SiH3)4⁺, a low form with other bonds that the search had passed over was then tried in ωB97M-V. Whatever its spin, such a further form is given only if, with the shared terms, it's over 0.05 eV below the first in ωB97M-V, and below it in another functional too.", "energies": "Differences of single points on those structures, with all electrons and scalar relativity (X2C), in x2c-TZVPPall with diffuse s, p and d functions (on H, x2c-TZVPall with a diffuse s). Each electronic state is the lowest found in ωB97X-D3(BJ), and the other methods start from it. Open shells are unrestricted, and so is a singlet where that was found to lower it. The main method is ωB97M-V, whose VV10 term is added after convergence, and B2GP-PLYP is a double hybrid. Each species has the spin that is lowest in ωB97M-V, unless all three other functionals put another lower. PBE0, and r²SCAN more so, tend to spread a hole or an extra electron too widely, which makes such ions too stable. An anion counts only if it holds its electron, in ωB97M-V and at its own structure, since the energy of one that doesn't depends on the basis.", "CCSD(T)": "On BHandHLYP's determinant of the same state, in x2c-QZVPPall with diffuse s to f functions (on H, x2c-TZVPPall with diffuse s and p). The empty orbitals are cut to the natural ones with fillings over about 10⁻⁴, and MP2 adds the rest. The valence is correlated, with the outer core of groups 1 to 12 and the filled d shell of groups 13 and 14. It isn't extrapolated to a complete basis.", "shared_terms": "Every method's value includes the same spin–orbit shift, from two-component X2C with Boettger's screening, in a split-valence basis, with 30% exact and 70% non-collinear Slater exchange, whose spin part is scaled where a transition metal's spin would otherwise change. In tests that scaling itself lowered a state by up to 0.14 eV (2% of an ionisation energy), and which states had it isn't recorded. The shift can also miss much of a degenerate level's lowering, which matters most in small radicals of heavy metals. Adiabatic values and thresholds are for 0 K, with the same unscaled zero-point energies. Vertical ones have none. An affinity is positive where the anion lies below the neutral.", "neutrals_whose_search_was_refined_in_PBE0-D3(BJ)_in_dft": ["Zr(SiH3)4", "Zr(SiH3)3", "SiH3"]}, "checks_against_measurements": ["On 24 measured vertical ionisation energies of transition metals' compounds (d⁰ and d¹⁰ halides and oxides, metallocenes and two carbonyls), ωB97M-V is off by a mean of 0.22 eV (2.3%), which passes the limit of 5% that was set beforehand, as do its trends. It had no case like this one, so this counts as unchecked.", "On 23 measured adiabatic ionisation energies of transition metals' compounds (small oxides, carbonyls, Cp compounds and three monofluorides), ωB97M-V is off by a mean of 0.22 eV (2.9%), which passes the limit of 5% that was set beforehand, as do its trends. It had no case like this one, so this counts as unchecked.", "On 36 measured adiabatic electron affinities of transition metals' compounds (mostly oxides and carbonyls, with only two halides), ωB97M-V is off by a mean of 0.20 eV (9.8%), which passes the limit of 12% that was set beforehand, as do its trends. It had no case like this one, so this counts as unchecked.", "On 14 measured vertical detachment energies (two thirds of them of metal halides' closed-shell anions), ωB97M-V is off by a mean of 0.13 eV (2.7%), but that is too few to judge. It gave no value for 1 more. Its mean signed error is -2.0%, and its largest is 0.22 eV. Its differences between related molecules are 17% off, and 5 of the 5 that are clearly not zero have the right sign. The other methods' mean errors are PBE0-D3(BJ) 11.1% on 14, r²SCAN-D4 15.0% on 14, B2GP-PLYP-D3(BJ) 5.4% on 14, CCSD(T) 1.2% on 14.", "On 16 measured thresholds of dissociative ionisation (of halomethanes, three hydrides and three carbonyls), ωB97M-V is off by a mean of 0.25 eV (2.1%), which passes the limit of 3% that was set beforehand, as do its trends. It had no case like this one, so this counts as unchecked.", "Vertical affinities and the other thresholds have no check of their own."], "check_of_the_search": "120 of these molecules, of up to 25 atoms, were drawn at random and calculated again from other starts, with twice the search. Of 63 main-group ones, 59 kept their ionisation energies and adiabatic affinity within 0.05 eV (about 0.5% of an ionisation energy), and in 1 a value changed by over 0.2 eV or only one search found the ion. Of 57 with a transition metal, 54 kept their ionisation energies and adiabatic affinity within 0.05 eV (about 0.5% of an ionisation energy), and in none a value changed by over 0.2 eV or only one search found the ion.", "check_in_a_second_code": "Psi4 1.11 repeated ωB97M-V's single points for 56 small molecules drawn at random, from its own first guess and with no search for the electronic state. Of 99 adiabatic ionisation energies and affinities, 88 agree within 0.02 eV (about 0.2% of an ionisation energy, or 1% of an affinity), and 9 differ by over 0.1 eV. In 8 of those Psi4's total energies are the higher, as they would be if it stopped in a higher state. The median difference is 0.3 meV. ", "ionisation": {"vertical_ionisation_energy": {"eV": {"ωB97M-V": 8.96, "PBE0-D3(BJ)": 8.65, "r²SCAN-D4": 8.48, "B2GP-PLYP-D3(BJ)": 8.86, "CCSD(T)": 9.03}, "agreement": "They agree on its sign, and span 0.55 eV (6% of ωB97M-V's).", "of_which_eV": {"spin–orbit": 0.0}}, "adiabatic_ionisation_energy": {"the_ion_is": "rearranged", "eV": {"ωB97M-V": 6.0, "PBE0-D3(BJ)": 5.84, "r²SCAN-D4": 5.99, "B2GP-PLYP-D3(BJ)": 6.02, "CCSD(T)": 6.13}, "agreement": "They agree on its sign, and span 0.29 eV (5% of ωB97M-V's).", "of_which_eV": {"zero-point": 0.22, "spin–orbit": 0.0}}, "the_ion's_relaxation_from_the_neutral's_structure_in_ωB97M-V_eV": -3.19, "the_orbital_that_is_emptied_in_ωB97M-V": {"percent_on": {"Si 3p": 50, "Zr 4d": 32, "H 1s": 8, "Si 3s": 5}, "rms_radius_Å": 2.4, "without_that_electron_it_is_a": "doublet"}, "notes": ["Zr(SiH3)4⁺ has 4 new Zr–H contacts at a bonding distance (1.95, 2.01, 2.12, 2.13 Å) and 1 new Si–Si contact at a bonding distance (2.31 Å).", "A spectrum is unlikely to show the adiabatic value, since that form is so unlike the neutral, and a barrier may lie between them."]}, "attachment": {"vertical_electron_affinity": {"eV": {"ωB97M-V": 2.27, "PBE0-D3(BJ)": 2.15, "r²SCAN-D4": 2.09, "B2GP-PLYP-D3(BJ)": 2.04, "CCSD(T)": 2.16}, "agreement": "They agree on its sign, and span 0.23 eV (10% of ωB97M-V's).", "of_which_eV": {"spin–orbit": 0.0}}, "adiabatic_electron_affinity": {"eV": {"ωB97M-V": 2.63, "PBE0-D3(BJ)": 2.52, "r²SCAN-D4": 2.47, "B2GP-PLYP-D3(BJ)": 2.39, "CCSD(T)": 2.53}, "agreement": "They agree on its sign, and span 0.24 eV (9% of ωB97M-V's).", "of_which_eV": {"zero-point": 0.03, "spin–orbit": 0.0}}, "anion's_vertical_detachment_energy": {"eV": {"ωB97M-V": 2.81, "PBE0-D3(BJ)": 2.67, "r²SCAN-D4": 2.6, "B2GP-PLYP-D3(BJ)": 2.58, "CCSD(T)": 2.69}, "agreement": "They agree on its sign, and span 0.23 eV (8% of ωB97M-V's).", "of_which_eV": {"spin–orbit": 0.0}}, "the_ion's_relaxation_from_the_neutral's_structure_in_ωB97M-V_eV": -0.33, "the_extra_electron's_orbital_in_the_relaxed_anion_in_ωB97M-V": {"percent_on": {"Zr 4d": 90, "H 1s": 6}, "rms_radius_Å": 1.7, "without_that_electron_it_is_a": "singlet"}}, "breaking": {"a_threshold_is": "The least energy that an electron has to bring, for two parts at rest in their lowest forms. An ion can appear later than that, since no barrier or rate of breaking is calculated, and attachment happens only at the molecule's resonances, which aren't calculated either. A negative threshold means that the step gives out energy. To break a bond into neutrals or an ion pair, an electron usually has to excite the molecule first, which can take several eV more than the energy given. Only the breaks that are listed were calculated, and another, such as one within a ligand or the loss of H2 or HX, may need less.", "breaks": [{"parts": [{"species": "Zr(SiH3)3", "name": "tris(silyl)zirconium", "spins": {"Zr(SiH3)3": "doublet", "Zr(SiH3)3⁺": "singlet", "Zr(SiH3)3⁻": "triplet"}, "in_ωB97M-V_eV": {"adiabatic ionisation energy, to Zr(SiH3)3⁺ (rearranged)": 5.66, "adiabatic electron affinity": 2.1}, "notes": ["Zr(SiH3)3⁺ has 3 new Zr–H contacts at a bonding distance (2.05 Å)."]}, {"species": "SiH3", "name": "silyl radical", "spins": {"SiH3": "doublet", "SiH3⁺": "singlet", "SiH3⁻": "singlet"}, "in_ωB97M-V_eV": {"adiabatic ionisation energy": 7.97, "adiabatic electron affinity": 1.45}}], "thresholds": [{"bond dissociation energy at 0 K": "Zr(SiH3)4 → Zr(SiH3)3 + SiH3", "eV": {"ωB97M-V": 2.29, "PBE0-D3(BJ)": 2.28, "r²SCAN-D4": 2.2, "B2GP-PLYP-D3(BJ)": 2.38, "CCSD(T)": 2.37}, "agreement": "They agree on its sign, and span 0.18 eV (8% of ωB97M-V's).", "of_which_eV": {"zero-point": -0.06, "spin–orbit": 0.0}}, {"dissociative ionisation": "e⁻ + Zr(SiH3)4 → Zr(SiH3)3⁺ (rearranged) + SiH3 + 2 e⁻", "eV": {"ωB97M-V": 7.95, "PBE0-D3(BJ)": 7.91, "r²SCAN-D4": 8.0, "B2GP-PLYP-D3(BJ)": 7.94, "CCSD(T)": 8.08}, "agreement": "They agree on its sign, and span 0.17 eV (2% of ωB97M-V's).", "of_which_eV": {"zero-point": 0.08, "spin–orbit": 0.0}, "dissociation_energy_of_Zr(SiH3)4⁺_into_these_in_ωB97M-V_eV": 1.95}, {"dissociative ionisation": "e⁻ + Zr(SiH3)4 → Zr(SiH3)3 + SiH3⁺ + 2 e⁻", "eV": {"ωB97M-V": 10.26, "PBE0-D3(BJ)": 10.5, "r²SCAN-D4": 10.54, "B2GP-PLYP-D3(BJ)": 10.4, "CCSD(T)": 10.47}, "agreement": "They agree on its sign, and span 0.28 eV (3% of ωB97M-V's).", "of_which_eV": {"zero-point": -0.03, "spin–orbit": 0.0}, "dissociation_energy_of_Zr(SiH3)4⁺_into_these_in_ωB97M-V_eV": 4.26}, {"dissociative attachment": "e⁻ + Zr(SiH3)4 → Zr(SiH3)3⁻ + SiH3", "eV": {"ωB97M-V": 0.19, "PBE0-D3(BJ)": 0.23, "r²SCAN-D4": 0.16, "B2GP-PLYP-D3(BJ)": 0.49, "CCSD(T)": 0.35}, "agreement": "They agree on its sign, and span 0.33 eV (174% of ωB97M-V's).", "of_which_eV": {"zero-point": -0.1, "spin–orbit": 0.0}, "dissociation_energy_of_Zr(SiH3)4⁻_into_these_in_ωB97M-V_eV": 2.82}, {"dissociative attachment": "e⁻ + Zr(SiH3)4 → Zr(SiH3)3 + SiH3⁻", "eV": {"ωB97M-V": 0.84, "PBE0-D3(BJ)": 0.96, "r²SCAN-D4": 0.93, "B2GP-PLYP-D3(BJ)": 1.14, "CCSD(T)": 1.0}, "agreement": "They agree on its sign, and span 0.30 eV (36% of ωB97M-V's).", "of_which_eV": {"zero-point": -0.11, "spin–orbit": 0.0}, "dissociation_energy_of_Zr(SiH3)4⁻_into_these_in_ωB97M-V_eV": 3.47}, {"ion pair": "e⁻ + Zr(SiH3)4 → Zr(SiH3)3⁺ (rearranged) + SiH3⁻ + e⁻", "eV": {"ωB97M-V": 6.5, "PBE0-D3(BJ)": 6.6, "r²SCAN-D4": 6.73, "B2GP-PLYP-D3(BJ)": 6.7, "CCSD(T)": 6.7}, "agreement": "They agree on its sign, and span 0.23 eV (4% of ωB97M-V's).", "of_which_eV": {"zero-point": 0.03, "spin–orbit": 0.0}}]}], "notes": ["In ωB97M-V the lowest dissociative ionisation here is e⁻ + Zr(SiH3)4 → Zr(SiH3)3⁺ (rearranged) + SiH3 + 2 e⁻, at 7.95 eV. It's the lowest in the other methods too.", "Of the thresholds given, the lowest whose ion keeps its own bonds is e⁻ + Zr(SiH3)4 → Zr(SiH3)3 + SiH3⁺ + 2 e⁻, at 10.26 eV.", "In ωB97M-V the lowest dissociative attachment here is e⁻ + Zr(SiH3)4 → Zr(SiH3)3⁻ + SiH3, at 0.19 eV. It's the lowest in the other methods too."]}, "structures": [{"species": "Zr(SiH3)4", "spin": "singlet", "in_ωB97X-D3(BJ)": {"parts": [{"part": "Zr", "count": 1, "Hirshfeld_charge_e": 0.48}, {"part": "SiH3", "count": 4, "distances_Å": {"Zr–Si": 2.712}, "Hirshfeld_charge_e": -0.12}], "angles_degrees": {"Si–Zr–Si": [109, 110]}, "zero_point_energy_eV": 2.557, "atoms_Å": "Zr 0.000 0.000 0.000; Si -0.615 -2.577 0.576; H 0.373 -3.527 -0.021; H -1.963 -2.952 0.047; H -0.634 -2.826 2.050; Si -1.204 1.644 1.791; H -1.549 2.965 1.181; H -0.328 1.918 2.971; H -2.475 1.054 2.312; Si 2.692 0.318 0.096; H 3.333 -0.017 -1.212; H 3.313 -0.564 1.131; H 3.075 1.725 0.429; Si -0.883 0.569 -2.500; H -0.692 -0.590 -3.426; H -0.154 1.732 -3.092; H -2.339 0.908 -2.510"}}, {"species": "Zr(SiH3)4⁺", "spin": "doublet", "⟨S²⟩_in_ωB97M-V": 0.76, "starts_relaxed": {"by the learned potential": 18, "by DFT": 3}, "in_ωB97X-D3(BJ)": {"parts": [{"part": "Zr", "count": 1, "Hirshfeld_charge_e": 0.48, "Hirshfeld_spin": 0.68}, {"part": "SiH3", "count": 1, "distances_Å": {"Zr–Si": 2.539}, "Hirshfeld_charge_e": 0.14, "Hirshfeld_spin": 0.04}, {"part": "SiH3", "count": 1, "distances_Å": {"Zr–Si": 2.558}, "Hirshfeld_charge_e": 0.09, "Hirshfeld_spin": -0.01}, {"part": "SiH3", "count": 1, "distances_Å": {"Zr–Si": 2.769}, "Hirshfeld_charge_e": 0.12, "Hirshfeld_spin": 0.14}, {"part": "SiH3", "count": 1, "distances_Å": {"Zr–Si": 2.848}, "Hirshfeld_charge_e": 0.17, "Hirshfeld_spin": 0.15}], "angles_degrees": {"Si–Zr–Si": [48, 70, 80, 85, 107, 138]}, "zero_point_energy_eV": 2.775, "atoms_Å": "Zr 0.000 0.000 0.000; Si 0.880 -2.372 -0.213; H 0.793 -3.208 -1.435; H -0.645 -2.028 0.159; H 1.425 -3.150 0.924; Si 0.331 2.024 1.530; H 0.492 2.064 -0.066; H 1.611 2.554 2.053; H -0.769 2.986 1.809; Si 2.764 0.003 -0.172; H 3.569 1.168 0.267; H 3.551 -1.246 -0.080; H 1.678 0.060 0.998; Si 1.753 0.326 -2.221; H 1.826 -0.849 -3.110; H 2.024 1.613 -2.893; H 0.215 0.511 -1.934"}}, {"species": "Zr(SiH3)4⁻", "spin": "doublet", "⟨S²⟩_in_ωB97M-V": 0.75, "starts_relaxed": {"by the learned potential": 18, "by DFT": 2}, "in_ωB97X-D3(BJ)": {"parts": [{"part": "Zr", "count": 1, "Hirshfeld_charge_e": 0.27, "Hirshfeld_spin": 0.79}, {"part": "SiH3", "count": 4, "distances_Å": {"Zr–Si": 2.744}, "Hirshfeld_charge_e": -0.32, "Hirshfeld_spin": 0.05}], "angles_degrees": {"Si–Zr–Si": [108, 109, 111, 112]}, "zero_point_energy_eV": 2.523, "atoms_Å": "Zr 0.000 0.000 0.000; Si -0.634 -2.618 0.521; H -0.169 -3.682 -0.440; H -2.135 -2.771 0.496; H -0.257 -3.198 1.861; Si -1.134 1.572 1.947; H -0.893 3.060 1.916; H -0.576 1.168 3.291; H -2.624 1.485 2.160; Si 2.717 0.373 -0.004; H 3.538 -0.360 -1.035; H 3.492 0.132 1.266; H 3.007 1.823 -0.308; Si -0.931 0.642 -2.498; H -0.270 -0.270 -3.503; H -0.646 2.016 -3.049; H -2.399 0.468 -2.797"}}], "run_times": ["ωB97X-D3(BJ) relaxations of a neutral species, with its vibrations, and its single points in four functionals and with spin–orbit coupling, and its ions at that structure, its Hartree–Fock orbitals and its dipole in small fields, in PySCF, 2 runs (13 to 17 atoms): 940 to 1,274 s each on 8 vCPUs (AMD EPYC, Intel Xeon).", "CCSD(T) in a quadruple-zeta basis, in PySCF, 13 runs (13 to 17 atoms): 221 to 4,756 s each on 16 vCPUs (AMD EPYC, Intel Xeon).", "search over the ions' shapes, conformers and spins, with the learned potential OrbMol-v2, 3 runs (4 to 17 atoms): 14 to 55 s each on 4 vCPUs (AMD EPYC).", "ωB97X-D3(BJ) relaxations of a cation, with its vibrations, and its single points in four functionals and with spin–orbit coupling, in PySCF, 2 runs (13 to 17 atoms): 1,034 to 2,153 s each on 8 vCPUs (AMD EPYC).", "ωB97X-D3(BJ) relaxations of an anion, with its vibrations, and its single points in four functionals and with spin–orbit coupling, in PySCF, 2 runs (13 to 17 atoms): 957 to 1,157 s each on 8 vCPUs (AMD EPYC).", "ωB97X-D3(BJ) relaxations of a cation, with its vibrations, and its single points in four functionals and with spin–orbit coupling, in PySCF, 2 runs (4 to 17 atoms): 35 to 902 s each on 4 vCPUs (AMD EPYC).", "ωB97X-D3(BJ) relaxations of a neutral species, with its vibrations, and its single points in four functionals and with spin–orbit coupling, and its ions at that structure, its Hartree–Fock orbitals and its dipole in small fields, in PySCF (4 atoms): 38 s on 4 vCPUs (Intel Xeon).", "CCSD(T) in a quadruple-zeta basis, in PySCF, 3 runs (4 atoms): 8 to 25 s each on 4 vCPUs (AMD EPYC).", "ωB97X-D3(BJ) relaxations of an anion, with its vibrations, and its single points in four functionals and with spin–orbit coupling, in PySCF (4 atoms): 55 s on 4 vCPUs (AMD EPYC)."]}